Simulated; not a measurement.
{"formula": "LiSr2CeTe4", "space_group": "P2/m", "property": "magnetic ground state among collinear orders", "method": {"name": "r²SCAN+rVV10", "program": "dft", "known_error": "On compounds of Ce, Yb and the actinides in our tests, it told rightly whether a magnet has a net moment or is an antiferromagnet in 29 of 41, and gave moments to 30 of 43 that have no magnetic order. Its competing phases and elements may have used any of our builds. Put on one zero, their energies agreed within 0.13 meV per atom in nine of ten, but about one magnetic run in fifty ended in another state."}, "notes": ["The moments are spins alone, and a site's is that within a sphere whose radius is about 0.4 of its atom's shortest bond.", "The values with spin–orbit coupling rest on a further run, with no atom moved and the spins started along c. All the others leave it out. A small change in Ce's spin doesn't show that the coupling matters little.", "r²SCAN leaves the 4f electron of trivalent Ce at the Fermi level, which can make an insulator a metal. A partly filled 4f shell has several states in r²SCAN, and a calculation can end in one that is up to 0.1 eV per atom above the lowest.", "The moment on Ce is the spin alone, without the orbital moment, which opposes the spin and is usually larger."], "caution": "Some of these results are doubtful; see the notes after them.", "values": {"magnetic_order": "antiferromagnetic", "kind_of_order_is_decided_in_this_method": false, "net_moment_μB_per_formula_unit": 0.0, "site_moments_μB": {"Ce": [1.04, -1.04]}, "with_spin_orbit": {"sizes_of_spin_moments_μB": {"Ce": 1.03}}, "without_it_on_the_same_k_points": {"sizes_of_spin_moments_μB": {"Ce": 1.04}}, "list_of_orders": [{"order": "spins opposed in half of the Ce–Ce pairs at 4.62 Å, half at 7.89 Å and all at 7.93 Å", "energy_meV_per_magnetic_atom": -170}, {"order": "spins opposed in all of the Ce–Ce pairs at 4.62 Å, none at 7.89 Å and half at 7.93 Å", "energy_meV_per_magnetic_atom": -155}, {"order": "the ground state's order (spins opposed in all of the Ce–Ce pairs at 4.62 Å, none at 7.89 Å and none at 7.93 Å)", "energy_meV_per_magnetic_atom": -0.8}, {"order": "spins opposed in all of the Ce–Ce pairs at 4.62 Å, all at 7.89 Å and all at 7.93 Å", "energy_meV_per_magnetic_atom": -0.6}, {"order": "parallel spins", "energy_meV_per_magnetic_atom": 0}]}, "structure": {"cell": {"a": 7.889, "b": 4.619, "c": 7.934, "beta": 109.05}, "sites": [["Li", "1a", 0, 0, 0], ["Sr", "1f", 0, 0.5, 0.5], ["Sr", "1g", 0.5, 0, 0.5], ["Ce", "1e", 0.5, 0.5, 0], ["Te", "2m", 0.25, 0, 0.7648], ["Te", "2n", 0.2448, 0.5, 0.2349]], "relaxed_in": "r²SCAN+rVV10", "starting_structure": "a calculated one from the Alexandria database"}, "ground_state": {"method": "r²SCAN+rVV10", "program": "dft", "energy_above_hull_meV_per_atom": 39}, "notes_on_the_results": {"notes": ["By their coarse meshes of k-points, the list's energies can be several meV off.", "The magnetic order is undecided, since the lowest states are too close to rank with confidence. One of them has a net moment of 1.0 μB per formula unit, and the values are for another. Spins are opposed in all of the Ce–Ce pairs at 4.62 Å. The spins form alternating (010) layers, 4.6 Å apart.", "This is the lowest state found from 13 collinear starts. The list's distances and energies, per Ce, are from rougher runs with fewer k-points, on the structure relaxed from parallel spins. With the full k-points, and relaxed only where that promised a gain, this state lies 0.8 meV per Ce below parallel spins. Relaxing this order promised next to no gain, so its structure is the one to which the parallel start relaxed. The order that is lowest in the list ends 0.1 meV per Ce above this one. The list leaves out further states, from −0.6 up.", "The list's differences are far larger than the final runs', so its states probably have other fillings of the orbitals, and those differences aren't couplings of the spins.", "Beside the open 4f shell of trivalent Ce, the gap in r²SCAN+rVV10 usually opens at the 4f levels, and one of this size was typically a third of HSE06's in our tests."]}}